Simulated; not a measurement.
{"formula": "V6Mo5Rh", "space_group": "Immm", "property": "Bader charges", "method": {"name": "r²SCAN, with Bader's analysis of the density", "program": "our DFT code", "known_error": "In our tests on over 100 crystals, our DFT code's and VASP's mean charges of an element differed by 0.01 e in the median, and by about 0.3 e at most, in perchlorates, where our DFT code's match a calculation with all the electrons."}, "notes": ["Sites are numbered by element in the order of the structure's list, and are given only where an element's atoms differ by 0.05 e or more.", "A Bader charge is not an oxidation state: in a salt it's usually smaller, and in an alloy it also counts how the atoms share the space.", "Our own script averages the atoms' charges, and gives any maximum of the density on a bond between two like atoms of a non-metal or metalloid to those atoms.", "Electrons between the atoms, as in an electride, count as an atom's unless the density has a maximum there."], "values": {"mean_charges_e": {"V": 0.74, "Mo": -0.59, "Rh": -1.49}, "charges_of_unlike_sites_e": {"Mo1": -0.57, "Mo2": -0.64, "Mo3": -0.55}, "mean_basin_volumes_Å3": {"V": 10.5, "Mo": 17.5, "Rh": 19.1}}, "structure": {"cell": {"a": 4.31, "b": 6.085, "c": 12.93}, "sites": [["V", "4g", 0, 0.2461, 0], ["V", "8l", 0, 0.2519, 0.3324], ["Mo", "2b", 0, 0.5, 0.5], ["Mo", "4i", 0, 0, 0.1671], ["Mo", "4j", 0.5, 0, 0.3361], ["Rh", "2c", 0.5, 0.5, 0]], "relaxed_in": "r²SCAN", "starting_structure": "a calculated one from the Alexandria database"}, "ground_state": {"method": "r²SCAN", "program": "our DFT code", "energy_above_hull_meV_per_atom": 0, "magnetic_order": "none"}, "run_times": {"this_property": ["Our DFT code, r²SCAN single point with Bader charges (12 atoms, 540 k-points): 17 s on 16 vCPUs (AMD EPYC)."]}}